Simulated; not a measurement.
{"material": "amorphous SiO₂/largely crystalline HfO₂ with an oxide layer of 50% Po and 50% Th", "family": "dipole layers between amorphous silica and largely crystalline hafnia", "design": {"dopant": "Th", "codopant": "Po", "share": 50}, "added_cations_1e14_per_cm2": {"Po": 3.63, "Th": 3.63}, "method": "Learned potentials made this structure. NEP89 quenched the two films, and PET-MAD relaxed them, and then, with every mass set to 25 u, melted the middle of the stack at 5000 K, held it at 3200 K for 4.5 ps, cooled it to 1400 K in 9 ps and then to 100 K, and relaxed it. r²SCAN at 500 eV (PAW, Γ point, dipole correction) then relaxed it for up to 12 steps, towards 0.12 eV/Å. Atoms tagged 0 stayed where the potentials put them, and those tagged 2 moved as one body. The undoped stacks' and crystalline oxides' values were calculated beforehand in the DFT code, with the same PAW files. A threshold shift is the vacuum step of a blank, which is the same stack with a layer of HfO₂, less this stack's.", "check_against_measurements": "This method missed its check: for six elements, differences between mean shifts were 0.32 V off, where 0.25 was allowed and predicting no change gives 0.44. That supports a large change's direction, and not its size. The other quantities are unchecked. No measured shift was compared for Po. No measured shift was compared for Th.", "limits": "There is no silicon channel, gate metal or fixed charge, and the layer was put at the interface by hand. The potentials have no explicit long-range electrostatics. PET-MAD's energies favour large dipoles more than r²SCAN's do, so it probably exaggerates differences between layers. The slab's free faces can set its gap. The melt's height is fixed by an assumed volume for each oxide, which the added thickness mostly repeats.", "note": "This is one small glass. Its step scatters from glass to glass by 0.6 to 1.2 V, depending on the layer, so only the mean of many is a prediction. A state's shares are as the DFT code divides it among the atoms, and another division would give other shares.", "zero_of_the_shifts": "The blank only adds HfO₂ to HfO₂, which should shift nothing, yet its vacuum step lies 0.26 ± 0.05 V from that of the stack with no layer, for an unknown cause. So the zero of these shifts is unsure by about that much, and those from the blank were mostly more negative than the measured ones.", "threshold_shift_of_all_cells_V": {"mean": -0.834, "standard_error": 0.07, "cells": 127, "mean_from_the_stack_with_no_layer": -0.569}, "r2SCAN": {"vacuum_step_hafnia_less_silica_eV": -0.874, "slab_gap_eV": 3.65, "highest_filled_state_shares": {"O": 0.95, "Si": 0.0, "Hf": 0.05, "Th": 0.0, "Po": 0.0}, "lowest_empty_state_shares": {"O": 0.5, "Si": 0.02, "Hf": 0.01, "Th": 0.06, "Po": 0.4}, "threshold_shift_V": -0.543, "largest_force_left_eV_per_angstrom": 0.412, "dopants": {"Po": {"effective_coordination_number": 3.75, "oxygen_bond_angstrom": 2.084, "share_of_its_oxygens_on_Si": 0.56, "share_of_its_oxygens_on_Hf": 0.12}, "Th": {"effective_coordination_number": 6.07, "oxygen_bond_angstrom": 2.361, "share_of_its_oxygens_on_Si": 0.33, "share_of_its_oxygens_on_Hf": 0.43}}, "Si_O_Si_bridges": 43, "oxygens_on_one_Si": 11, "O_O_bonds": 0}, "structure_from_the_learned_potentials": {"cell_angstrom": [10.5, 10.5, 30.0], "elements": "O O O O O O Si O O O O O Si Si O O Si O O Si O O Si Si O O O Si O Si Si O O O O O Si O O O Si O O Si Si Si O Si Si Si Si Si O O Si Si O O O O O Si O O Si O O O O O O O Hf O Hf Hf O Hf Hf Hf O Hf O O O O O O O Hf Hf O Hf Hf O O O O Hf O O O Hf O O O O Hf O O O O O Hf O O O Hf Hf Hf O Hf O O O Hf Hf O O O O O O O O O O Hf Hf O O O Hf O O O O O O Th O O O O O O Po O O Th O Th Th Po O O Po Po", "tags": "110111010000111101000011111101010110011010100010111110011111100110000001211121212222122121212111212211212112111221112111122221221122122221211122111111111111111111111111", "positions_angstrom": [[7.624, 2.504, 9.209], [6.708, 3.74, 11.433], [5.738, 10.232, 6.467], [3.403, 6.324, 13.803], [3.407, 3.812, 15.336], [5.006, 2.282, 9.926], [6.43, 6.566, 7.695], [2.264, 8.676, 11.494], [1.25, 0.537, 7.58], [0.655, 1.933, 5.46], [3.642, 8.702, 6.905], [6.142, 5.999, 9.217], [6.813, 7.897, 12.296], [5.083, 6.78, 10.207], [10.043, 1.366, 9.292], [7.68, 9.223, 11.755], [0.728, 7.141, 8.096], [2.3, 1.929, 9.561], [9.621, 7.134, 5.549], [8.644, 1.46, 8.434], [10.139, 5.967, 7.854], [3.02, 0.403, 5.787], [6.81, 4.722, 12.721], [0.159, 1.379, 12.943], [9.212, 0.645, 12.702], [1.328, 0.548, 12.223], [8.113, 7.868, 13.66], [3.193, 5.609, 12.39], [0.461, 9.756, 5.354], [5.855, 1.303, 14.668], [0.999, 1.764, 8.617], [4.311, 5.795, 11.238], [2.16, 6.698, 7.444], [0.809, 7.38, 9.717], [10.05, 9.122, 14.883], [4.944, 6.432, 6.981], [1.363, 0.512, 5.964], [6.962, 1.167, 11.276], [5.569, 4.442, 13.771], [7.773, 0.113, 8.208], [3.78, 1.22, 9.712], [8.379, 9.39, 6.038], [5.771, 7.973, 11.0], [7.14, 9.61, 7.095], [4.124, 10.233, 6.844], [3.674, 7.267, 7.616], [4.683, 2.017, 13.799], [10.28, 2.947, 6.444], [1.147, 7.544, 11.283], [9.735, 7.986, 13.775], [2.658, 10.122, 12.112], [6.553, 2.466, 10.427], [0.423, 3.928, 18.731], [0.056, 8.493, 7.501], [9.87, 8.713, 6.048], [7.69, 0.213, 12.31], [3.298, 9.897, 13.584], [10.38, 7.926, 12.259], [5.229, 0.25, 15.721], [1.716, 6.076, 11.799], [3.19, 3.986, 12.685], [9.252, 5.818, 6.497], [8.962, 2.128, 6.982], [5.719, 8.298, 13.485], [4.156, 3.551, 13.925], [9.746, 4.379, 5.854], [3.961, 7.389, 9.211], [6.796, 8.162, 7.758], [7.65, 5.815, 6.903], [4.055, 0.388, 8.338], [0.745, 3.134, 7.76], [3.684, 0.301, 11.052], [5.297, 6.584, 23.115], [8.895, 4.065, 20.589], [5.268, 0.266, 19.424], [8.696, 5.606, 19.28], [5.296, 2.7, 24.589], [7.02, 8.19, 20.499], [3.546, 3.996, 24.219], [1.889, 0.276, 19.127], [1.797, 2.7, 24.591], [7.048, 9.247, 24.216], [0.047, 0.217, 22.83], [7.046, 2.746, 22.634], [8.718, 1.566, 20.954], [5.299, 7.952, 24.587], [5.296, 10.392, 24.641], [7.147, 4.242, 18.762], [3.545, 2.745, 22.634], [1.849, 5.442, 19.318], [3.547, 9.246, 24.216], [6.849, 0.385, 13.721], [7.044, 3.996, 24.219], [0.096, 2.819, 20.481], [5.255, 9.356, 20.865], [6.888, 9.547, 18.951], [3.547, 0.218, 22.827], [0.031, 6.632, 19.103], [8.795, 6.582, 23.117], [0.05, 7.996, 22.63], [0.639, 9.058, 18.566], [8.929, 9.308, 20.437], [0.047, 9.244, 24.218], [1.829, 1.557, 20.91], [3.548, 5.468, 22.83], [9.349, 2.555, 16.643], [6.807, 2.32, 15.478], [1.796, 6.582, 23.114], [1.842, 9.373, 20.751], [9.007, 10.189, 17.217], [5.353, 4.064, 20.669], [8.797, 7.951, 24.588], [8.796, 10.393, 24.646], [7.099, 2.934, 20.477], [10.492, 1.243, 19.149], [1.768, 4.081, 20.852], [0.048, 2.744, 22.637], [8.621, 0.319, 19.146], [0.179, 8.206, 20.464], [3.534, 2.935, 20.529], [3.57, 6.767, 18.928], [5.298, 1.333, 23.116], [3.548, 7.995, 22.632], [1.796, 5.142, 24.642], [5.296, 5.142, 24.643], [5.255, 5.477, 19.226], [1.797, 1.332, 23.118], [8.798, 2.701, 24.591], [3.464, 4.251, 18.958], [5.343, 1.57, 21.009], [8.793, 5.142, 24.645], [7.045, 5.468, 22.829], [6.971, 1.554, 18.979], [7.05, 7.997, 22.631], [1.796, 7.95, 24.586], [7.049, 0.22, 22.828], [1.798, 10.391, 24.644], [3.555, 8.19, 20.461], [0.046, 3.996, 24.22], [6.471, 6.444, 15.492], [5.262, 6.836, 20.941], [8.755, 6.854, 20.968], [8.799, 1.333, 23.12], [0.044, 5.468, 22.831], [0.398, 1.362, 14.586], [1.655, 5.642, 17.132], [1.826, 1.05, 17.161], [2.092, 8.079, 15.988], [7.035, 6.219, 12.184], [7.279, 4.466, 16.333], [10.238, 6.634, 14.547], [6.991, 6.757, 19.071], [3.635, 1.538, 19.084], [8.116, 4.361, 13.721], [1.843, 6.825, 20.93], [3.643, 9.557, 18.853], [6.582, 8.42, 15.295], [5.27, 5.1, 17.213], [0.034, 2.876, 12.364], [0.132, 7.553, 16.843], [0.399, 4.138, 14.865], [3.621, 6.145, 16.016], [1.16, 3.089, 16.661], [9.009, 0.853, 15.558], [4.576, 8.321, 16.007], [8.908, 5.778, 17.202], [3.202, 9.88, 15.65], [10.145, 4.779, 13.189]]}, "structure_after_r2SCAN": {"cell_angstrom": [10.5, 10.5, 30.0], "elements": "O O O O O O Si O O O O O Si Si O O Si O O Si O O Si Si O O O Si O Si Si O O O O O Si O O O Si O O Si Si Si O Si Si Si Si Si O O Si Si O O O O O Si O O Si O O O O O O O Hf O Hf Hf O Hf Hf Hf O Hf O O O O O O O Hf Hf O Hf Hf O O O O Hf O O O Hf O O O O Hf O O O O O Hf O O O Hf Hf Hf O Hf O O O Hf Hf O O O O O O O O O O Hf Hf O O O Hf O O O O O O Th O O O O O O Po O O Th O Th Th Po O O Po Po", "tags": "110111010000111101000011111101010110011010100010111110011111100110000001211121212222122121212111212211212112111221112111122221221122122221211122111111111111111111111111", "positions_angstrom": [[7.61, 2.486, 9.186], [6.712, 3.571, 11.401], [5.738, 10.232, 6.467], [3.493, 5.954, 13.668], [3.486, 3.333, 15.146], [4.988, 2.204, 9.949], [6.43, 6.566, 7.695], [2.446, 8.369, 11.57], [1.25, 0.537, 7.58], [0.655, 1.933, 5.46], [3.642, 8.702, 6.905], [6.142, 5.999, 9.217], [6.807, 7.674, 12.343], [5.018, 6.66, 10.2], [10.041, 1.362, 9.283], [7.577, 8.936, 11.545], [0.728, 7.141, 8.096], [2.297, 1.911, 9.568], [9.621, 7.134, 5.549], [8.644, 1.46, 8.434], [10.139, 5.967, 7.854], [3.02, 0.403, 5.787], [6.89, 4.505, 12.693], [0.172, 1.068, 12.616], [9.216, 0.334, 12.466], [1.248, 0.198, 11.81], [8.233, 7.846, 13.527], [3.252, 5.274, 12.252], [0.461, 9.756, 5.354], [5.978, 0.912, 14.528], [0.999, 1.764, 8.617], [4.277, 5.49, 11.029], [2.16, 6.698, 7.444], [0.906, 7.32, 9.688], [10.371, 8.771, 14.687], [4.944, 6.432, 6.981], [1.363, 0.512, 5.964], [6.98, 0.964, 11.139], [5.655, 4.19, 13.752], [7.773, 0.113, 8.208], [3.757, 1.166, 9.717], [8.379, 9.39, 6.038], [5.595, 7.714, 11.211], [7.14, 9.61, 7.095], [4.124, 10.233, 6.844], [3.674, 7.267, 7.616], [4.918, 1.715, 13.592], [10.28, 2.947, 6.444], [1.287, 7.314, 11.239], [9.836, 7.708, 13.6], [2.668, 9.923, 11.998], [6.545, 2.321, 10.394], [0.658, 3.334, 18.468], [0.056, 8.493, 7.501], [9.87, 8.713, 6.048], [7.68, -0.082, 12.109], [3.142, 10.009, 13.531], [10.454, 7.655, 12.096], [5.294, -0.068, 15.618], [1.763, 5.784, 11.693], [3.326, 3.64, 12.509], [9.252, 5.818, 6.497], [8.962, 2.128, 6.982], [5.809, 7.964, 13.646], [4.286, 3.193, 13.753], [9.746, 4.379, 5.854], [3.961, 7.389, 9.211], [6.796, 8.162, 7.758], [7.65, 5.815, 6.903], [4.055, 0.388, 8.338], [0.745, 3.134, 7.76], [3.692, 0.132, 10.961], [5.668, 5.82, 22.786], [9.235, 3.316, 20.35], [5.625, -0.465, 19.059], [9.14, 4.834, 19.02], [5.667, 1.936, 24.259], [7.386, 7.451, 20.166], [3.917, 3.232, 23.889], [2.202, -0.437, 18.875], [2.168, 1.936, 24.261], [7.419, 8.483, 23.887], [0.418, -0.547, 22.501], [7.417, 1.982, 22.305], [9.118, 0.812, 20.616], [5.67, 7.188, 24.257], [5.667, 9.628, 24.311], [7.51, 3.537, 18.477], [3.916, 1.981, 22.304], [2.2, 4.741, 19.037], [3.918, 8.482, 23.887], [6.914, -0.008, 13.555], [7.415, 3.232, 23.889], [0.442, 2.111, 20.175], [5.618, 8.614, 20.488], [7.264, 8.798, 18.59], [3.918, -0.546, 22.497], [0.415, 5.998, 18.81], [9.166, 5.818, 22.787], [0.421, 7.232, 22.3], [0.728, 8.515, 18.338], [9.227, 8.58, 20.204], [0.418, 8.48, 23.888], [2.173, 0.81, 20.588], [3.919, 4.705, 22.5], [9.63, 2.036, 16.318], [7.035, 1.852, 15.298], [2.167, 5.818, 22.785], [2.183, 8.652, 20.417], [9.221, 9.682, 16.87], [5.72, 3.31, 20.353], [9.168, 7.187, 24.258], [9.167, 9.629, 24.316], [7.454, 2.184, 20.156], [10.876, 0.642, 18.743], [2.126, 3.339, 20.526], [0.418, 1.98, 22.307], [9.028, -0.426, 18.858], [0.486, 7.498, 20.196], [3.905, 2.203, 20.2], [3.908, 6.074, 18.584], [5.669, 0.569, 22.786], [3.919, 7.231, 22.302], [2.167, 4.378, 24.312], [5.667, 4.378, 24.314], [5.638, 4.757, 18.936], [2.168, 0.568, 22.788], [9.169, 1.937, 24.262], [3.834, 3.564, 18.673], [5.696, 0.812, 20.657], [9.164, 4.378, 24.315], [7.416, 4.704, 22.499], [7.36, 0.802, 18.672], [7.421, 7.233, 22.301], [2.167, 7.186, 24.256], [7.42, -0.544, 22.499], [2.168, 9.627, 24.314], [3.908, 7.468, 20.134], [0.417, 3.232, 23.891], [7.159, 6.071, 15.392], [5.616, 6.091, 20.595], [9.154, 6.106, 20.655], [9.17, 0.569, 22.79], [0.415, 4.704, 22.501], [0.498, 1.031, 14.237], [1.936, 4.944, 16.868], [2.214, 0.278, 16.667], [2.301, 7.48, 15.941], [7.133, 6.016, 12.225], [7.627, 3.957, 16.102], [10.205, 6.267, 14.291], [7.414, 6.016, 18.759], [3.959, 0.826, 18.741], [8.241, 4.009, 13.547], [2.216, 6.104, 20.618], [3.93, 8.858, 18.545], [6.796, 8.009, 15.409], [5.609, 4.555, 16.896], [0.047, 2.583, 12.083], [0.321, 6.929, 16.586], [0.58, 3.817, 14.554], [3.892, 5.707, 15.902], [1.345, 2.639, 16.28], [9.215, 0.356, 15.252], [4.957, 7.746, 16.175], [9.379, 5.082, 16.962], [3.36, 9.431, 15.525], [10.233, 4.452, 12.931]]}, "run_times": ["melt and quench of 2 cells with the learned potential PET-MAD, 64 runs (168 atoms): 4,283 to 6,099 s each on 4 vCPUs (AMD EPYC).", "r²SCAN relaxation, 128 runs (168 atoms): 510 to 3,477 s each on 16 vCPUs (AMD EPYC, Intel Xeon).", "HSE06 single point, 4 runs (168 atoms): 760 to 1,526 s each on 16 vCPUs (AMD EPYC, Intel Xeon)."]}